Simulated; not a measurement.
{"formula": "Hf2FePdBi2", "space_group": "I-42d", "property": "elastic stiffness", "method": {"name": "r²SCAN, from the stresses under strains of about 1% with the atoms relaxed, at 0 K", "program": "dft", "known_error": "In our tests of r²SCAN on semiconductors and insulators without moments, the bulk modulus was typically 6% from the measured one (167 crystals), and the shear modulus 4%, mostly too high (57)."}, "notes": ["The constants are the independent ones, in Voigt's notation, with x along a and y in the plane of a and b.", "The first three moduli are a polycrystal's, as Hill's means of Reuss's and Voigt's bounds, and they give the sound speeds and the Debye temperature. The hydrostatic bulk modulus is a single crystal's, in the limit of zero pressure. The minimum conductivity is Cahill's estimate of what vibrations alone would carry in the same solid fully disordered, at high temperature, and isn't the crystal's.", "An elastically stable crystal can still have unstable vibrations.", "The values leave out spin–orbit coupling.", "The remaining notes are on the crystal's structure and ground state.", "r²SCAN puts the magnetic metals Cr, Fe and Co too low in energy beside many of their compounds, so one that has been made can seem unstable, most of all where that element is among its competing phases."], "caution": "The crystal's structure or ground state is in some doubt; see the notes after the results.", "values": {"bulk_modulus_GPa": 128, "shear_modulus_GPa": 55.8, "young_modulus_GPa": 146, "poisson_ratio": 0.31, "elastically_stable": true, "elastic_constants_GPa": {"C11": 209, "C12": 89.7, "C13": 84.6, "C33": 219, "C44": 53.9, "C66": 47.3}, "density_g_per_cm3": 12.4, "hydrostatic_bulk_modulus_GPa": 128, "bulk_modulus_bounds_GPa": [128, 128], "shear_modulus_bounds_GPa": [55.5, 56.2], "universal_anisotropy_index": 0.07, "bulk_over_shear_modulus": 2.3, "young_moduli_along_x_y_z_GPa": [158, 158, 171], "linear_compressibilities_along_x_y_z_per_TPa": [2.63, 2.63, 2.54], "longitudinal_sound_speed_km_per_s": 4.04, "transverse_sound_speed_km_per_s": 2.12, "mean_sound_speed_km_per_s": 2.37, "debye_temperature_K": 256, "minimum_lattice_thermal_conductivity_W_per_m_K": 0.61}, "structure": {"cell": {"a": 6.327, "c": 12.523}, "sites": [["Hf", "8d", 0.2377, 0.25, 0.125], ["Fe", "4a", 0, 0, 0], ["Pd", "4b", 0, 0, 0.5], ["Bi", "8d", 0.7638, 0.25, 0.125]], "relaxed_in": "r²SCAN", "starting_structure": "a calculated one from the Open Quantum Materials Database"}, "ground_state": {"method": "r²SCAN", "program": "dft", "energy_above_hull_meV_per_atom": 69, "magnetic_order": "none"}, "notes_on_the_results": {"notes": ["The remaining notes are on the crystal's structure and ground state.", "Spin–orbit coupling narrows the gap in r²SCAN little, if at all. In our tests on such compounds of Pb, Bi or Po, that gap was typically 20 to 30% narrower than HSE06's, which may itself be too wide."]}, "run_times": {"this_property": ["r²SCAN relaxation in a fixed cell for the elastic constants, 4 runs (12 atoms, 200 k-points, 4 steps): 38 s to 1.7 min each on 16 vCPUs (Intel Xeon), summing to 5.1 min."]}}